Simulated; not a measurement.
{"formula": "Ga5As3S3", "space_group": "Pmm2", "property": "point defect", "of": {"defect": "N on S's site", "site": ["S", "2h", 0.5, 0.3401, 0.2738]}, "method": {"name": "r²SCAN supercell at one k-point, searched from several starting structures in PBEsol, corrected for its size, and set against HSE06's band edges", "program": "VASP 6.6.1, with our DFT code for the band edges and the permittivity, and pydefect 0.10.1 for the correction", "known_error": "Twenty-four acceptors' levels were 0.26 eV from measured ones on average, and mostly too deep, and localised holes were up to 0.8 eV too deep; formation energies were 0.5 eV off for Schottky and Frenkel pairs, nearly all in halides, and a like calculation of neutral oxygen vacancies was 0.8 eV off."}, "notes": ["Charges from +1 to −1 were calculated, in a supercell of 55 atoms whose images lie 9.6 Å apart. There, at one mean-value k-point, away from Γ, VASP relaxed eleven defect structures with PBEsol, and then, with r²SCAN, the best at each charge that the defect held. A relaxation stops, often at its first step in the second functional, once it is predicted to gain under 4 meV more in the first or 8 meV in the second, and that gain is counted. One that runs out of steps may have up to 50 meV left. The size correction (after Kumagai and Oba) uses a static permittivity of 10.2 to 12.7 by axis. Of two sites it is on the one that is lowest at a charge of −1, by 1.08 eV in PBEsol. Its other charges were started only there, and on another site its levels may differ.", "N₂ is taken as no richer than at 1000 K and 1 bar, and all else is at 0 K.", "Only the nearest neighbours are listed, so longer bonds may be left out.", "The remaining notes are on the crystal's structure and ground state.", "The gap in r²SCAN is typically 20 to 30% too narrow, by our tests."], "caution": "Some of these results are doubtful; see the notes after them.", "structure": {"cell": {"a": 3.884, "b": 11.606, "c": 5.577}, "sites": [["Ga", "1a", 0, 0, 0], ["Ga", "2g", 0, 0.3454, 0.0274], ["Ga", "2h", 0.5, 0.1748, 0.5042], ["As", "1c", 0.5, 0, 0.2597], ["As", "2g", 0, 0.1767, 0.7627], ["S", "1b", 0, 0.5, 0.7964], ["S", "2h", 0.5, 0.3401, 0.2738]], "relaxed_in": "r²SCAN", "starting_structure": "a calculated one, made by putting other elements into a structure from the Materials Project or the Crystallography Open Database and relaxing it with the learned potential PET-OMat"}, "values": {"host_band_gap_eV": 1.71, "stable_charges": [0, -1], "further_charges_may_be_stable": true, "transition_levels": [{"charges": "0/-1", "above_valence_band_eV": 0.05, "below_conduction_band_eV": 1.66}], "formation_energy_with_fermi_level_at_valence_band_top_eV": {"0": 2.65, "-1": 2.7}, "formation_energy_with_fermi_level_in_mid_gap_eV": 1.84, "growth_for_these_energies": {"favours_the_defect": "most", "chemical_potentials_from_elements_at_0_K_eV": {"N": -1.03, "S": -0.95}, "in_equilibrium_with": ["the phases into which the crystal would decompose, in its place", "N₂ gas at 1000 K and 1 bar", "solid Ga₂S₃ from the Materials Project", "solid GaS from the Materials Project"]}, "unpaired_electrons": {"0": 1, "-1": 0}}, "ground_state": {"method": "r²SCAN", "program": "our DFT code", "energy_above_hull_meV_per_atom": 20, "magnetic_order": "none"}, "notes_on_the_results": {"notes": ["Aligned by the mean electrostatic potential, HSE06's valence-band top lies 0.19 eV below r²SCAN's, and its conduction-band bottom 0.23 eV above r²SCAN's, whose gap is 1.29 eV with the supercell's settings. Unless it is said below, a deep level stays put while those edges move, so its depth changes by that edge's shift.", "At the level (0/−1) the hole is localised on a single N (one with 3 Ga neighbours). Its energy is taken from the orbital that it empties, in the distorted cell with that orbital filled, since r²SCAN would spread it out, and moves with the valence-band top from r²SCAN to HSE06. In our tests holes that spread this far over their neighbours came out 0.2 to 0.3 eV too deep in a cell of the usual size. So this acceptor may really be shallow. It isn't known whether the defect can turn positive, since no starting structure put a second hole into the first one's distortion.", "At a charge of −1, it has 3 Ga at 1.89 to 1.92 Å, where S had 3 Ga at 2.31 to 2.38 Å, and lies 0.4 Å off the site. At a charge of 0 the defect has the localised hole. 54% of its orbital is on one N. The N's 3 bonds to Ga, of 1.89 to 1.92 Å, lengthen by 0.07 Å.", "These energies put the crystal 20 meV per atom above its competing phases of other formulas, which is within the functional's error, so it is taken as level with them, which narrows the chemical potentials' range or fixes them.", "These further numbers aren't settled. The distortion that traps the hole costs 0.32 eV, so that its light would peak at 1.34 eV.", "With the Fermi level at the valence-band top, the formation energy is 4.83 eV at a charge of +1. By these runs that charge is never stable, and in a larger cell the defect may not keep it."]}, "run_times": {"this_property": ["Our DFT code, r²SCAN single point (11 atoms, 32 k-points): 12 s on 4 vCPUs (Intel Xeon).", "Our DFT code, HSE06 single point with band energies (11 atoms, 64 k-points, bands at 4 k-points): 1.8 min on 16 vCPUs (AMD EPYC).", "Our DFT code, r²SCAN single point with band energies (11 atoms, 72 k-points, bands at 4 k-points): 20 s on 4 vCPUs (Intel Xeon).", "Our DFT code, r²SCAN DFPT Γ-point phonons, permittivity and Born charges with their ground state (11 atoms, 100 k-points, further k-points of its own for the field's response): 2.2 min on 16 vCPUs (Intel Xeon).", "pydefect, finite-size charge corrections, 13 runs: 2 to 4 s each on 4 vCPUs (AMD EPYC), summing to 37 s.", "Its runs, timed or not, include those on the perfect crystal, and any on an element, but not those behind its hull of competing phases."]}}